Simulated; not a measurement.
{"formula": "ScPt5B", "space_group": "P4/mmm", "property": "orbital make-up of the electronic states", "method": {"name": "r²SCAN, with Löwdin's projections of the states", "program": "our DFT code", "known_error": "In our tests on 61 crystals, our DFT code and VASP agreed within 0.05 eV on a centre and 1 point on a share nine times in ten, but another choice of orbitals often changes a share by 10 to 60% of itself, and typically moves a centre by 0.1 eV, or by 0.3 for an early metal's d and 0.7 for a metal's p."}, "notes": ["Our DFT code projects the states on free atoms' orbitals, made orthogonal by Löwdin's method, and our own script averages over energy, so counts and shares are approximate.", "A shell's centre is the mean energy of the middle 80% of its filled states, over all its element's atoms, and its marks are the means around their 10% and 90% points. Its count includes its share of the bonds, so a formally empty shell has one too.", "Energies are from the Fermi level, and states are counted down to −12 eV, or −17 for Sc 3d and B 2p. A shell may have gaps between its marks, so its centre is a mean and needn't be a level. Weight in a distant band can pull a mark far out, and the centre too.", "Densities of states are of both spins, and are converged to about 5%, except beside narrow peaks and in dips. Those at the Fermi level are averaged over about 0.1 eV, so beside a steep edge they take in its tail.", "The rest of the states lies in shells that aren't named, such as most elements' outer s, or in no orbital, as between the atoms. Most metals' empty p shells aren't projected on, so their neighbours' counts and shares take in part of that weight.", "The d shell of Sc is wide enough to take in part of the neighbours' states, so its weight in the filled states and at the Fermi level can be too high.", "These states are calculated without spin–orbit coupling, which would split Pt 5d."], "structure": {"cell": {"a": 3.853, "c": 6.853}, "sites": [["Sc", "1a", 0, 0, 0], ["Pt", "1c", 0.5, 0.5, 0], ["Pt", "4i", 0, 0.5, 0.3036], ["B", "1d", 0.5, 0.5, 0.5]], "relaxed_in": "r²SCAN", "starting_structure": "a calculated one from the Alexandria database"}, "values": {"filled_shells": {"Sc 3d": {"electrons_per_atom": 1.9, "centre_eV": -3.06, "lower_mark_eV": -5.8, "upper_mark_eV": -0.7}, "Pt 5d": {"electrons_per_atom": 8.9, "centre_eV": -3.45, "lower_mark_eV": -5.9, "upper_mark_eV": -1.1}, "B 2p": {"electrons_per_atom": 2.6, "centre_eV": -4.7, "lower_mark_eV": -7.2, "upper_mark_eV": -1.1}}, "states_at_the_fermi_level_per_eV_per_atom": 0.47, "mean_states_per_eV_per_atom_in_ranges_from_the_fermi_level": {"−1.5 to 0 eV": 0.87, "−0.3 to 0 eV": 0.57, "0 to 0.3 eV": 0.38, "0 to 1.5 eV": 0.2}, "shares_at_the_fermi_level_percent": {"Pt 5d": 78, "Sc 3d": 5, "B 2p": 4, "the rest": 14}, "states_at_the_fermi_level_per_eV_per_atom_of_its_element": {"Sc 3d": 0.15, "Pt 5d": 0.51, "B 2p": 0.12}}, "ground_state": {"method": "r²SCAN", "program": "our DFT code", "energy_above_hull_meV_per_atom": 45, "magnetic_order": "none"}, "notes_on_the_results": {"notes": ["Within 1.5 eV of the Fermi level the density of states, per eV and atom and averaged over about 0.1 eV, is highest (1.36) at −1.35 eV. Within 1.5 eV of the Fermi level it is lowest (0.096) at +1.05 eV."]}, "run_times": {"this_property": ["Our DFT code, r²SCAN single point with density of states (7 atoms, 405 k-points, 2,890-point k-mesh for the density of states): 25 s on 4 vCPUs (AMD EPYC)."]}}